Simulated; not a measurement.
{"series": "Ions by the loss of Cp from GaCpMeₙ, in the gas", "what_changes": "the number of Me ligands, n", "about": "These values are gathered from the members' own records, and the series may have further members that aren't given here. A pair of members is compared in the methods that have both. The methods disagree on it if two put it in opposite orders, each by more than any stated margin, and it's otherwise too close to tell if one is within that margin. Signs are counted likewise. A percentage is null where the mean size is within the margin. Agreement between methods doesn't show that they're right.", "quantities": [{"quantity": "the threshold at 0 K of dissociative attachment, with the electron on what is lost, in eV", "methods_and_checks": ["A threshold is the least energy that an electron has to bring for the parts at rest, with no barrier or resonance calculated, and a negative one means that the step gives out energy. Single points in PySCF, in a triple-zeta basis with diffuse functions (quadruple zeta for CCSD(T)), on ωB97X-D3(BJ) structures, with a shared spin–orbit shift and, unless the value is vertical, zero-point energy. A member may never have been made. Each ion has the lowest form that any start reached. Other isomers weren't searched for, and may lie lower. Thresholds of attachment aren't checked against measurements."], "members": [{"member": "e⁻ + GaCp → Ga + Cp⁻", "ωB97M-V": 1.82, "PBE0-D3(BJ)": 1.87, "r²SCAN-D4": 1.89, "B2GP-PLYP-D3(BJ)": 1.9, "CCSD(T)": 1.85}, {"member": "e⁻ + GaCpMe → GaMe + Cp⁻", "ωB97M-V": -0.61, "PBE0-D3(BJ)": -0.43, "r²SCAN-D4": -0.33, "B2GP-PLYP-D3(BJ)": -0.51, "CCSD(T)": -0.57}, {"member": "e⁻ + GaCpMe2 → GaMe2 + Cp⁻", "ωB97M-V": 1.13, "PBE0-D3(BJ)": 1.16, "r²SCAN-D4": 1.14, "B2GP-PLYP-D3(BJ)": 1.22, "CCSD(T)": 1.23}], "agreement": {"margin": 0.05, "all methods": {"on_each_member's_sign": {"agree": 3, "disagree": 0}, "on_each_pair's_order": {"agree": 3, "disagree": 0}}, "PBE0-D3(BJ) against ωB97M-V": {"on_each_member's_sign": {"agree": 3, "disagree": 0}, "on_each_pair's_order": {"agree": 3, "disagree": 0}, "mean_difference": 0.0867, "mean_absolute_difference_as_percent_of_the_mean_size": 7.3, "mean_absolute_difference_in_changes_between_members_as_percent_of_their_mean_size": 6.2}, "r²SCAN-D4 against ωB97M-V": {"on_each_member's_sign": {"agree": 3, "disagree": 0}, "on_each_pair's_order": {"agree": 3, "disagree": 0}, "mean_difference": 0.12, "mean_absolute_difference_as_percent_of_the_mean_size": 10.1, "mean_absolute_difference_in_changes_between_members_as_percent_of_their_mean_size": 11.1}, "B2GP-PLYP-D3(BJ) against ωB97M-V": {"on_each_member's_sign": {"agree": 3, "disagree": 0}, "on_each_pair's_order": {"agree": 3, "disagree": 0}, "mean_difference": 0.09, "mean_absolute_difference_as_percent_of_the_mean_size": 7.6, "mean_absolute_difference_in_changes_between_members_as_percent_of_their_mean_size": 0.8}, "CCSD(T) against ωB97M-V": {"on_each_member's_sign": {"agree": 3, "disagree": 0}, "on_each_pair's_order": {"agree": 3, "disagree": 0}, "mean_difference": 0.0567, "mean_absolute_difference_as_percent_of_the_mean_size": 4.8, "mean_absolute_difference_in_changes_between_members_as_percent_of_their_mean_size": 2.9}}}, {"quantity": "the threshold at 0 K of dissociative ionisation, in eV", "methods_and_checks": ["A threshold is the least energy that an electron has to bring for the parts at rest, with no barrier or resonance calculated, and a negative one means that the step gives out energy. Single points in PySCF, in a triple-zeta basis with diffuse functions (quadruple zeta for CCSD(T)), on ωB97X-D3(BJ) structures, with a shared spin–orbit shift and, unless the value is vertical, zero-point energy. A member may never have been made. Each ion has the lowest form that any start reached. Other isomers weren't searched for, and may lie lower. The check that follows covers only the members that are marked as within it. On 16 measured thresholds of dissociative ionisation (of halomethanes, three hydrides and three carbonyls), ωB97M-V is off by a mean of 0.25 eV (2.1%), which passes the limit of 3% that was set beforehand, as do its trends."], "members": [{"member": "e⁻ + GaCp → Ga⁺ + Cp + 2 e⁻", "ωB97M-V": 9.52, "PBE0-D3(BJ)": 9.63, "r²SCAN-D4": 9.74, "B2GP-PLYP-D3(BJ)": 9.68, "CCSD(T)": 9.64}, {"member": "e⁻ + GaCpMe → GaMe⁺ + Cp + 2 e⁻", "ωB97M-V": 8.99, "PBE0-D3(BJ)": 9.02, "r²SCAN-D4": 9.08, "B2GP-PLYP-D3(BJ)": 9.09, "CCSD(T)": 9.13}, {"member": "e⁻ + GaCpMe2 → GaMe2⁺ + Cp + 2 e⁻", "ωB97M-V": 8.8, "PBE0-D3(BJ)": 8.8, "r²SCAN-D4": 8.83, "B2GP-PLYP-D3(BJ)": 8.93, "CCSD(T)": 9.0}], "agreement": {"margin": 0.05, "all methods": {"on_each_member's_sign": {"agree": 3, "disagree": 0}, "on_each_pair's_order": {"agree": 3, "disagree": 0}}, "PBE0-D3(BJ) against ωB97M-V": {"on_each_member's_sign": {"agree": 3, "disagree": 0}, "on_each_pair's_order": {"agree": 3, "disagree": 0}, "mean_difference": 0.0467, "mean_absolute_difference_as_percent_of_the_mean_size": 0.5, "mean_absolute_difference_in_changes_between_members_as_percent_of_their_mean_size": 15.3}, "r²SCAN-D4 against ωB97M-V": {"on_each_member's_sign": {"agree": 3, "disagree": 0}, "on_each_pair's_order": {"agree": 3, "disagree": 0}, "mean_difference": 0.113, "mean_absolute_difference_as_percent_of_the_mean_size": 1.2, "mean_absolute_difference_in_changes_between_members_as_percent_of_their_mean_size": 26.4}, "B2GP-PLYP-D3(BJ) against ωB97M-V": {"on_each_member's_sign": {"agree": 3, "disagree": 0}, "on_each_pair's_order": {"agree": 3, "disagree": 0}, "mean_difference": 0.13, "mean_absolute_difference_as_percent_of_the_mean_size": 1.4, "mean_absolute_difference_in_changes_between_members_as_percent_of_their_mean_size": 8.3}, "CCSD(T) against ωB97M-V": {"on_each_member's_sign": {"agree": 3, "disagree": 0}, "on_each_pair's_order": {"agree": 3, "disagree": 0}, "mean_difference": 0.153, "mean_absolute_difference_as_percent_of_the_mean_size": 1.7, "mean_absolute_difference_in_changes_between_members_as_percent_of_their_mean_size": 11.1}}}, {"quantity": "the threshold at 0 K of dissociative attachment, with the electron on what remains, in eV", "methods_and_checks": ["A threshold is the least energy that an electron has to bring for the parts at rest, with no barrier or resonance calculated, and a negative one means that the step gives out energy. Single points in PySCF, in a triple-zeta basis with diffuse functions (quadruple zeta for CCSD(T)), on ωB97X-D3(BJ) structures, with a shared spin–orbit shift and, unless the value is vertical, zero-point energy. A member may never have been made. Each ion has the lowest form that any start reached. Other isomers weren't searched for, and may lie lower. Thresholds of attachment aren't checked against measurements."], "members": [{"member": "e⁻ + GaCp → Ga⁻ + Cp", "note": "One determinant may give only part of the spin–orbit lowering of the free Ga⁻, so thresholds that produce it may be too high.", "ωB97M-V": 3.43, "PBE0-D3(BJ)": 3.27, "r²SCAN-D4": 3.16, "B2GP-PLYP-D3(BJ)": 3.56, "CCSD(T)": 3.41}, {"member": "e⁻ + GaCpMe2 → GaMe2⁻ + Cp", "ωB97M-V": 1.94, "PBE0-D3(BJ)": 2.01, "r²SCAN-D4": 1.94, "B2GP-PLYP-D3(BJ)": 2.13, "CCSD(T)": 1.99}], "agreement": {"margin": 0.05, "all methods": {"on_each_member's_sign": {"agree": 2, "disagree": 0}, "on_each_pair's_order": {"agree": 1, "disagree": 0}}, "PBE0-D3(BJ) against ωB97M-V": {"on_each_member's_sign": {"agree": 2, "disagree": 0}, "on_each_pair's_order": {"agree": 1, "disagree": 0}, "mean_difference": -0.045, "mean_absolute_difference_as_percent_of_the_mean_size": 4.3, "mean_absolute_difference_in_changes_between_members_as_percent_of_their_mean_size": 15.4}, "r²SCAN-D4 against ωB97M-V": {"on_each_member's_sign": {"agree": 2, "disagree": 0}, "on_each_pair's_order": {"agree": 1, "disagree": 0}, "mean_difference": -0.135, "mean_absolute_difference_as_percent_of_the_mean_size": 5.0, "mean_absolute_difference_in_changes_between_members_as_percent_of_their_mean_size": 18.1}, "B2GP-PLYP-D3(BJ) against ωB97M-V": {"on_each_member's_sign": {"agree": 2, "disagree": 0}, "on_each_pair's_order": {"agree": 1, "disagree": 0}, "mean_difference": 0.16, "mean_absolute_difference_as_percent_of_the_mean_size": 6.0, "mean_absolute_difference_in_changes_between_members_as_percent_of_their_mean_size": 4.0}, "CCSD(T) against ωB97M-V": {"on_each_member's_sign": {"agree": 2, "disagree": 0}, "on_each_pair's_order": {"agree": 1, "disagree": 0}, "mean_difference": 0.015, "mean_absolute_difference_as_percent_of_the_mean_size": 1.3, "mean_absolute_difference_in_changes_between_members_as_percent_of_their_mean_size": 4.7}}}]}